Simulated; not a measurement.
{"formula": "CsBaPaO4", "space_group": "I4mm", "property": "Bader charges", "method": {"name": "r²SCAN, with Bader's analysis of the density", "program": "our DFT code", "known_error": "In our tests on over 100 crystals, our DFT code's and VASP's mean charges of an element differed by 0.01 e in the median, and by about 0.3 e at most, in perchlorates, where our DFT code's match a calculation with all the electrons."}, "notes": ["A Bader charge is not an oxidation state: in a salt it's usually smaller, and in an alloy it also counts how the atoms share the space.", "Our own script averages the atoms' charges, and gives any maximum of the density on a bond between two like atoms of a non-metal or metalloid to those atoms.", "The values leave out spin–orbit coupling.", "The remaining notes are on the crystal's structure and ground state.", "Few compounds of Pa have been made, so a missing competing phase is likelier than usual.", "Where empty 5f levels set the gap, that in r²SCAN can be far narrower than a hybrid functional's, and we haven't tested it against measurement.", "With spin–orbit coupling a gap in r²SCAN is usually too narrow, so it needn't be nearer the real one than the gap without."], "structure": {"cell": {"a": 4.473, "c": 13.9}, "sites": [["Cs", "2a", 0, 0, 0], ["Ba", "2a", 0, 0, 0.3002], ["Pa", "2a", 0, 0, 0.65], ["O", "2a", 0, 0, 0.5], ["O", "2a", 0, 0, 0.7994], ["O", "4b", 0, 0.5, 0.1669]], "relaxed_in": "r²SCAN", "starting_structure": "a calculated one from the Alexandria database"}, "values": {"mean_charges_e": {"Cs": 0.81, "Ba": 1.6, "Pa": 2.88, "O": -1.32}, "mean_basin_volumes_Å3": {"Cs": 32.1, "Ba": 27.1, "Pa": 15.5, "O": 16.1}}, "ground_state": {"method": "r²SCAN", "program": "our DFT code", "energy_above_hull_meV_per_atom": 39, "magnetic_order": "none"}, "run_times": {"this_property": ["Our DFT code, r²SCAN single point with Bader charges (7 atoms, 288 k-points): 25 s on 4 vCPUs (Intel Xeon)."]}}